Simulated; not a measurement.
{"formula": "ZnCoP2O7", "space_group": "P2_1/c", "property": "surface energy and band edges", "of": {"face": "(1 1 0)", "termination": "O, with ZnCoO6 at 0.33 Å beneath it as cut"}, "method": {"name": "r²SCAN+U (U = 2.3 eV on Co) on a slab", "program": "dft"}, "notes": ["The cut breaks 8.4 Co–O (2.08 to 2.16 Å) and 6.3 Zn–O (2.05 to 2.09 Å) bonds per nm², for the two new faces together.", "In the slab, the orbitals that have a U started from the crystal's own filling. The free atoms were slightly shaken. The outer ions' other fillings weren't searched, and one may lie lower.", "The slab is bare and stoichiometric. A learned potential (PET-OMat) chose its cut and starting positions, from which r²SCAN+U relaxed it.", "The remaining notes are on the crystal's structure and ground state.", "In our tests on oxides, the gap in r²SCAN with a U missed measured ones by 0.5 eV on average, and was about as often too wide as too narrow.", "r²SCAN+U can choose the wrong magnetic order, or give one to a crystal that really has none."], "caution": "Some of these results are doubtful; see the notes after them.", "structure": {"cell": {"a": 6.991, "b": 8.36, "c": 9.011, "beta": 113.16}, "sites": [["Zn", "4e", 0.1947, 0.058, 0.3161], ["Co", "4e", 0.2685, 0.0737, 0.8926], ["P", "4e", 0.0321, 0.7236, 0.9681], ["P", "4e", 0.4385, 0.7318, 0.258], ["O", "4e", 0.0179, 0.0899, 0.6566], ["O", "4e", 0.0543, 0.6135, 0.3997], ["O", "4e", 0.1237, 0.2317, 0.4515], ["O", "4e", 0.2493, 0.6692, 0.0999], ["O", "4e", 0.3803, 0.2398, 0.2965], ["O", "4e", 0.385, 0.61, 0.8097], ["O", "4e", 0.474, 0.5985, 0.3818]], "relaxed_in": "r²SCAN+U (U = 2.3 eV on Co)", "starting_structure": "a calculated one from the Materials Project", "slab": {"atoms": 132, "thickness_A": 15.3, "surface_cell": {"a": 9.01, "b": 10.9, "gamma": 104.6}}}, "values": {"surface_energy_J_per_m2": null, "ionisation_energy_eV": null, "electron_affinity_eV": null}, "ground_state": {"method": "r²SCAN+U", "program": "dft", "energy_above_hull_meV_per_atom": 0, "magnetic_order": "antiferromagnetic"}, "notes_on_the_results": {"notes": ["The slab, or the cell that it's set against, may not have kept the crystal's state of spins and orbitals. More than 3.5 Å below the face, neighbouring atoms move 0.5 Å against each other as the slab relaxes, so it may no longer be a piece of this crystal. So its figures are unreliable, and none is given as a value.", "The remaining notes are on the crystal's structure and ground state.", "Learned potentials relaxed some other structures of this formula and put them higher, and DFT didn't calculate them, so one may still be lower."], "on_the_method": {"known_error": "None applies, since it gives no value."}}, "run_times": {"this_property": ["The learned potential PET-OMat, first guess at the structure, which DFT may not use (44 atoms): 20 s on 4 vCPUs (AMD EPYC).", "The learned potential PET-OMat, screening and relaxations of candidate slabs, 4 runs: from 2.6 min (at most 96 atoms, 1 face) to 17 min (at most 200 atoms, 9 faces) on 16 vCPUs (AMD EPYC), summing to 29 min.", "r²SCAN+U relaxation in a fixed cell, 7 runs (spin-polarised): from 56 s (44 atoms, 3×3×3 k-mesh, 6 steps) to 29 min (132 atoms, 4 k-points, cell with vacuum, 11 steps) on 16 vCPUs, summing to 55 min.", "r²SCAN+U single point, 8 runs (spin-polarised): from 13 s (44 atoms, 3×3×3 k-mesh) to 5.8 min (132 atoms, 9 k-points, cell with vacuum) on 16 vCPUs, summing to 16 min.", "r²SCAN+U single point with band energies, 3 runs (spin-polarised): from 20 s (44 atoms, 12 k-points, bands at 1 k-point) to 9.8 min (132 atoms, 9 k-points, bands at 20 k-points, cell with vacuum) on 16 vCPUs (Intel Xeon), summing to 11 min.", "HSE06 single point with band energies (44 atoms, 12 k-points, bands at 2 k-points, spin-polarised): 4.0 min on 16 vCPUs (Intel Xeon).", "HSE06 single point (88 atoms, 4 k-points, spin-polarised, cell with vacuum): 3.2 h on 32 vCPUs (Intel Xeon).", "Together these used 132 vCPU-hours.", "These runs were for 3 cuts of its faces together."]}}